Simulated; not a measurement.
{"formula": "Zn3As2", "space_group": "P4_2/nmc", "property": "relaxed structure and ground state", "method": {"name": "HSE06", "program": "VASP 6.6.1", "in_general": "The crystal is relaxed with density functional theory in VASP, a plane-wave PAW code, using HSE06, a hybrid functional with a quarter of exact exchange at short range, with spin. DFT starts from a learned potential's guess (PET-MAD or PET-OMat) where that lies near the starting structure, and from the starting structure too where the guess goes far. A few collinear magnetic orders are tried wherever a moment survives, and the relaxation keeps the starting symmetry unless such an order lowers it. All this is at 0 K, for perfectly ordered crystals, without zero-point energy, spin–orbit coupling, a Hubbard U or long-range dispersion forces. VASP gives the energies, forces and stresses, and our own optimiser moves the atoms and the cell, with the stress corrected for the finite cutoff."}, "values": {"volume_Å3_per_atom": 21.01, "density_g_per_cm3": 5.47, "formation_energy_eV_per_atom": -0.234, "magnetic_order": "none"}, "structure": {"origin_choice": 2, "cell": {"a": 8.398, "c": 11.916}, "sites": [["Zn", "8g", 0.25, 0.0339, 0.1336], ["Zn", "8g", 0.25, 0.5076, 0.404], ["Zn", "8g", 0.25, 0.5308, 0.8488], ["As", "4c", 0.75, 0.25, 0.015], ["As", "4d", 0.25, 0.25, 0.496], ["As", "8f", 0.01, 0.99, 0.25]], "relaxed_in": "HSE06", "starting_structure": "a calculated one from the Materials Project", "before_relaxation": {"space_group": "P4_2/nmc", "origin_choice": 2, "cell": {"a": 8.327, "c": 11.736}, "sites": [["Zn", "8g", 0.25, 0.0304, 0.1362], ["Zn", "8g", 0.25, 0.5032, 0.3962], ["Zn", "8g", 0.25, 0.528, 0.8601], ["As", "4c", 0.75, 0.25, 0.0033], ["As", "4d", 0.25, 0.25, 0.4963], ["As", "8f", 0.0023, 0.9977, 0.25]]}}, "notes_on_the_results": {"notes": ["Relaxed Zn₃As₂: space group P4_2/nmc, 40 atoms in the primitive cell, 21.01 Å³ per atom, 5.47 g/cm³", "Neighbours: Zn1 has 4 As (1 at 2.45, 2 at 2.47 and 1 at 2.97 Å) and 3 Zn (2 at 3.17 and 1 at 3.24 Å) [ZnAs₄ tetrahedron, uneven bonds, angles 101 to 119°]. Zn2 has 4 As (2 at 2.43 and 2 at 2.73 Å, the nearest two 120° apart) and 5 Zn (2 at 3.17, 1 at 3.24 and 2 at 3.27 Å) [ZnAs₄ tetrahedron, uneven bonds, angles 95 to 120°]. Zn3 has 4 As (1 at 2.45, 2 at 2.50 and 1 at 2.94 Å) [ZnAs₄ tetrahedron, uneven bonds, angles 100 to 121°]. As1 has 6 Zn (2 at 2.43, 2 at 2.45 and 2 at 2.97 Å). As2 has 6 Zn (2 at 2.43, 2 at 2.45 and 2 at 2.94 Å). As3 has 6 Zn (2 at 2.47, 2 at 2.50 and 2 at 2.73 Å).", "Formation energy: −0.234 eV per atom, from hcp Zn (space group P6_3/mmc) and grey As (space group R-3m).", "Magnetism: no moments.", "r²SCAN had relaxed the crystal to 20.32 Å³ per atom. On HSE06's coarser k-mesh, r²SCAN has false forces of up to 0.18 eV/Å and a false stress of up to 0.51 GPa, which couldn't be corrected for. So the structure is less sure than usual.", "Band gap (HSE06): no result, since the search for the band edges couldn't be completed."]}, "run_times": {"this_calculation": ["The learned potential PET-MAD, first guess at the structure, which DFT may not use (40 atoms): 9 s on 4 vCPUs (AMD EPYC).", "The learned potential PET-OMat, finite-difference Hessian to precondition DFT's relaxation, 2 runs (40 atoms): 12 to 13 s each on 4 vCPUs (AMD EPYC).", "Our DFT code, r²SCAN relaxation (40 atoms, 32 k-points, 7 steps): 2.4 min on 16 vCPUs (AMD EPYC).", "Our DFT code, r²SCAN relaxation (40 atoms, 2 k-points, 10 steps): 3.0 min on 4 vCPUs (Intel Xeon)."]}}